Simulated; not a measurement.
{"formula": "Cs2Mn3Te4", "space_group": "Ibam", "property": "phonon spectrum", "method": {"name": "harmonic phonons by finite displacements in r²SCAN+rVV10", "program": "The DFT code for the forces and phonopy 4.13 for the interpolation, with our own scripts for the force constants and sums", "known_error": "In our tests of r²SCAN on magnetic insulators, mostly with a U, the highest optical frequency at Γ, without any longitudinal shift, was typically 1% from the measured one and at worst 35% (17 crystals), and the entropy, which lacks the spins' part, up to 22% too low (4)."}, "notes": ["The force constants are from frozen waves at 5 distinct wavevectors, on a superlattice that is at least 12 Å across.", "The LO–TO splitting is from Born charges and ε∞ found by perturbation theory with PBEsol+U, on the crystal as relaxed in PBEsol+U, with a U of 3.9 eV on Mn, so the longitudinal modes and the highest frequency are less sure than the rest.", "The optical frequencies at Γ are without the shift of the longitudinal modes.", "The sums over the modes are given whether or not the crystal survives to each temperature, and leave out anharmonicity, thermal expansion and the spins' part.", "An instability between the calculated wavevectors could be missed, as could a weak one to a uniform strain.", "The Debye temperature is that of a Debye spectrum with the same mean frequency, and can lie far from the usual one, which rests on the sound waves.", "The dispersion's lines are in the reciprocal axes of the conventional cell, and run from Γ up to the wave that doubles the primitive cell. A point with * is interpolated, which is least sure for the lowest branches, and can make a real mode imaginary. At ζ = 0 the longitudinal modes have their shift for that direction.", "Wavevectors q are in the reciprocal axes of the conventional cell.", "The values leave out spin–orbit coupling.", "The remaining notes are on the crystal's structure and ground state.", "Without a U, the gap in r²SCAN+rVV10 of a compound with moments on an open d shell can be several times too narrow.", "With spin–orbit coupling a gap in r²SCAN+rVV10 is usually too narrow, so it needn't be nearer the real one than the gap without.", "r²SCAN+rVV10 can choose the wrong magnetic order, or give one to a crystal that really has none."], "structure": {"cell": {"a": 6.39, "b": 12.702, "c": 15.402}, "sites": [["Cs", "8j", 0.2381, 0.3772, 0], ["Mn", "4a", 0, 0, 0.25], ["Mn", "8g", 0, 0.2552, 0.25], ["Te", "16k", 0.2376, 0.1286, 0.148]], "relaxed_in": "r²SCAN+rVV10", "starting_structure": "a measured one from the Crystallography Open Database"}, "values": {"has_imaginary_modes": false, "highest_frequency_cm-1": 220, "optical_frequencies_at_gamma_cm-1": [38, 39, 39, 40, 46, 47, 50, 50, 51, 57, 58, 58, 60, 60, 63, 63, 64, 65, 67, 68, 71, 73, 73, 75, 77, 83, 86, 89, 105, 116, 125, 127, 128, 161, 162, 163, 165, 165, 168, 177, 180, 180, 180, 183, 195, 199, 204, 204, 206, 211, 212], "highest_longitudinal_frequency_at_gamma_cm-1": 220, "frequencies_at_zone_boundary_cm-1": {"q = (0, 1/2, 1/2)": [23, 23, 28, 28, 43, 43, 47, 47, 48, 48, 52, 52, 53, 53, 56, 56, 58, 58, 64, 64, 66, 66, 69, 69, 71, 71, 78, 78, 87, 87, 95, 95, 122, 122, 128, 128, 162, 162, 164, 164, 166, 166, 179, 179, 181, 181, 193, 193, 202, 202, 206, 206, 214, 214], "q = (0, 0, 1)": [31, 32, 32, 38, 39, 40, 42, 44, 46, 50, 51, 52, 53, 54, 54, 56, 57, 61, 64, 64, 64, 65, 67, 71, 72, 73, 73, 77, 86, 88, 89, 104, 116, 127, 128, 129, 161, 162, 163, 165, 165, 168, 177, 180, 180, 180, 183, 200, 201, 203, 205, 208, 208, 219], "q = (1/2, 1/2, 0)": [34, 35, 38, 42, 42, 43, 44, 46, 47, 48, 50, 51, 52, 52, 52, 58, 58, 61, 61, 63, 63, 65, 66, 69, 70, 70, 72, 73, 80, 83, 110, 110, 117, 118, 124, 125, 164, 164, 167, 167, 170, 170, 177, 177, 183, 183, 197, 197, 201, 201, 204, 204, 206, 207], "q = (1/2, 0, 1/2)": [36, 36, 39, 39, 44, 44, 46, 46, 48, 48, 48, 48, 52, 52, 54, 54, 58, 58, 60, 60, 63, 63, 68, 68, 71, 71, 75, 75, 82, 82, 109, 109, 120, 120, 123, 123, 165, 165, 165, 165, 172, 172, 175, 175, 183, 183, 199, 199, 199, 199, 204, 204, 206, 206]}, "dispersion_cm-1": {"(ζ, 0, 0)": {"ζ = 0": [0, 0, 0, 38, 39, 39, 40, 46, 47, 50, 50, 51, 57, 58, 60, 61, 61, 63, 63, 65, 65, 67, 68, 71, 73, 73, 75, 77, 83, 86, 89, 105, 116, 125, 127, 129, 161, 162, 164, 165, 165, 168, 177, 180, 180, 183, 195, 199, 200, 204, 204, 208, 211, 212], "ζ = 1/2*": [36, 38, 40, 41, 42, 43, 44, 46, 47, 48, 48, 49, 51, 52, 54, 55, 58, 58, 59, 61, 64, 65, 67, 70, 70, 71, 72, 78, 82, 83, 108, 109, 120, 120, 123, 124, 165, 165, 165, 165, 172, 173, 174, 175, 183, 184, 197, 198, 201, 201, 202, 204, 206, 207], "ζ = 1": [31, 32, 32, 38, 39, 40, 42, 44, 46, 50, 51, 52, 53, 54, 54, 56, 57, 61, 64, 64, 64, 65, 67, 71, 72, 73, 73, 77, 86, 88, 89, 104, 116, 127, 128, 129, 161, 162, 163, 165, 165, 168, 177, 180, 180, 180, 183, 200, 201, 203, 205, 208, 208, 219]}, "(0, ζ, 0)": {"ζ = 0": [0, 0, 0, 38, 39, 39, 40, 46, 47, 50, 50, 51, 57, 58, 58, 61, 63, 63, 63, 64, 65, 67, 68, 71, 73, 73, 75, 77, 83, 86, 89, 105, 116, 125, 127, 129, 161, 162, 163, 165, 165, 168, 177, 180, 180, 183, 195, 199, 200, 204, 206, 207, 211, 212], "ζ = 1/2*": [20, 22, 34, 35, 36, 38, 42, 47, 47, 49, 52, 53, 53, 55, 57, 60, 60, 60, 61, 61, 63, 66, 69, 70, 70, 72, 76, 80, 85, 88, 95, 96, 122, 123, 127, 128, 162, 162, 163, 164, 166, 166, 179, 179, 181, 181, 189, 200, 200, 204, 206, 207, 211, 215], "ζ = 1": [31, 32, 32, 38, 39, 40, 42, 44, 46, 50, 51, 52, 53, 54, 54, 56, 57, 61, 64, 64, 64, 65, 67, 71, 72, 73, 73, 77, 86, 88, 89, 104, 116, 127, 128, 129, 161, 162, 163, 165, 165, 168, 177, 180, 180, 180, 183, 200, 201, 203, 205, 208, 208, 219]}, "(0, 0, ζ)": {"ζ = 0": [0, 0, 0, 38, 39, 39, 40, 46, 47, 50, 50, 51, 57, 58, 58, 60, 61, 63, 63, 63, 65, 68, 71, 73, 73, 75, 77, 81, 83, 86, 89, 105, 116, 125, 127, 129, 161, 162, 163, 165, 165, 168, 177, 180, 180, 180, 183, 195, 199, 204, 204, 206, 211, 220], "ζ = 1/2*": [18, 18, 27, 36, 37, 40, 44, 44, 46, 49, 52, 53, 53, 53, 57, 59, 60, 63, 64, 65, 65, 67, 69, 71, 73, 73, 76, 77, 84, 87, 89, 104, 116, 126, 127, 129, 161, 162, 163, 165, 165, 168, 177, 180, 180, 180, 183, 197, 201, 202, 205, 207, 210, 220], "ζ = 1": [31, 32, 32, 38, 39, 40, 42, 44, 46, 50, 51, 52, 53, 54, 54, 56, 57, 61, 64, 64, 64, 65, 67, 71, 72, 73, 73, 77, 86, 88, 89, 104, 116, 127, 128, 129, 161, 162, 163, 165, 165, 168, 177, 180, 180, 180, 183, 200, 201, 203, 205, 208, 208, 219]}}, "density_of_states": {"bin_width_cm-1": 20, "percent_of_modes": [1, 7, 25, 19, 5, 4, 6, 0, 15, 8, 10]}, "mean_frequency_cm-1": 106, "mean_frequency_by_element_cm-1": {"Cs": 54, "Mn": 156, "Te": 94}, "debye_temperature_of_the_mean_frequency_K": 203, "widest_gap_cm-1": 32, "branch_groups": [{"branches": 36, "range_cm-1": [0, 129], "kinetic_energy_percent": {"Te": 55, "Cs": 33, "Mn": 12}}, {"branches": 18, "range_cm-1": [161, 220], "kinetic_energy_percent": {"Mn": 77, "Te": 23}}], "zero_point_energy_meV_per_atom": 19.7, "vibrational_free_energy_meV_per_atom": {"50 K": 18, "100 K": 9, "200 K": -22, "298 K": -65, "600 K": -240, "1000 K": -533}, "vibrational_entropy_J_per_K_mol_atoms": {"50 K": 10.0, "100 K": 21.8, "200 K": 37.0, "298 K": 46.6, "600 K": 63.7, "1000 K": 76.4}, "isochoric_heat_capacity_J_per_K_mol_atoms": {"50 K": 13.5, "100 K": 20.0, "200 K": 23.5, "298 K": 24.2, "600 K": 24.8, "1000 K": 24.9}, "isochoric_specific_heat_at_298_K_J_per_g_K": 0.232, "mean_on_site_force_constant_N_per_m": {"Cs": 25, "Mn": 89, "Te": 86}, "rms_displacement_along_one_axis_at_298_K_Å": {"Cs": 0.155, "Mn": 0.129, "Te": 0.129}, "rms_displacement_along_one_axis_at_0_K_Å": {"Cs": 0.05, "Mn": 0.051, "Te": 0.044}, "rms_displacement_by_axis_at_298_K_Å": {"Cs": {"a": 0.154, "b": 0.151, "c": 0.159}, "Mn": {"a": 0.126, "b": 0.127, "c": 0.134}, "Te": {"a": 0.129, "b": 0.128, "c": 0.131}}}, "ground_state": {"method": "r²SCAN+rVV10", "program": "dft", "energy_above_hull_meV_per_atom": 0, "magnetic_order": "antiferromagnetic"}, "notes_on_the_results": {"notes": ["The zone's boundary is listed only where a wave doubles the cell. The softest mode there has 54% of its kinetic energy on Te, 31% on Cs and 15% on Mn.", "The forces are those of its calculated antiferromagnetic order at 0 K."]}, "run_times": {"this_property": ["r²SCAN+rVV10 single point, 68 runs (spin-polarised): from 59 s (18 atoms, 64 k-points) to 2.8 min (36 atoms, 32 k-points) on 16 vCPUs (AMD EPYC), summing to 2.0 h.", "PBEsol+U single point (18 atoms, 24 k-points, spin-polarised): 31 s on 4 vCPUs (AMD EPYC).", "PBEsol+U relaxation, 3 runs (18 atoms, spin-polarised): from 22 s (24 k-points, 5 steps) to 29 s (72 k-points, 2 steps) on 16 vCPUs (AMD EPYC), summing to 73 s.", "PBEsol+U single point with band energies, 2 runs (18 atoms, 72 k-points, spin-polarised): 40 s (bands at 23 k-points) and 71 s (bands at 58 k-points) on 16 vCPUs (AMD EPYC).", "PBEsol+U DFPT permittivity and Born charges with their ground state (18 atoms, 45 k-points, further k-points of its own for the field's response, spin-polarised): 2.3 min on 16 vCPUs (AMD EPYC).", "phonopy, phonon spectrum and thermal properties from given force constants (18 atoms): 3 s on 4 vCPUs (AMD EPYC).", "phonopy, phonon density of states from given force constants (18 atoms): 2 s on 4 vCPUs (AMD EPYC).", "phonopy, phonon dispersion from given force constants (18 atoms): 2 s on 4 vCPUs (AMD EPYC).", "Together these used 34 vCPU-hours."]}}